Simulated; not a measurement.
{"formula": "Y8PtTe4Se3", "space_group": "R-3m", "property": "relaxed structure and formation energy", "method": {"name": "r²SCAN+rVV10", "program": "dft"}, "notes": ["A learned potential took the relaxation's first steps, and DFT finished it. No distortion of lower symmetry was looked for, except any that an order of spins or orbitals brings, so the crystal may be unstable against one.", "The values with spin–orbit coupling rest on a further run, with no atom moved. All the others leave it out.", "The hull is built from a list of measured and predicted phases of these elements, in the same method. Most of those were relaxed by a learned potential and then loosely by DFT, which in a few left the potential's cell as it was.", "In our tests the cohesive energies of 22 transition metals missed by 0.4 eV per atom on average, and a compound carries its elements' errors in proportion.", "The states at the Fermi level are averaged over about 0.1 eV.", "A label such as Y1 counts that element's sites, in the structure's order.", "The formation energy is relative to hcp Y (ferromagnetic in r²SCAN+rVV10, unlike the real metal; the moments lower that metal by about 40 meV per Y atom), fcc Pt, trigonal Te and trigonal Se.", "Our list of phases has no other structure of this formula, so none was compared."], "values": {"formation_energy_eV_per_atom": -1.747, "energy_above_hull_meV_per_atom": 18, "cohesive_energy_eV_per_atom": 5.43, "band_gap_eV": 0.0, "states_at_fermi_level_per_eV_per_atom": 0.37, "unenhanced_sommerfeld_coefficient_mJ_per_K2_per_mol_of_atoms": 0.88, "density_g_per_cm3": 6.42, "volume_Å3_per_atom": 26.75, "magnetic_order": "none", "formation_energy_with_spin_orbit_eV_per_atom": -1.746, "band_gap_with_spin_orbit_eV": 0.0, "states_at_fermi_level_with_spin_orbit_per_eV_per_atom": 0.28, "dimensions_of_bonding": 3, "is_polar": false, "nearest_neighbours_Å": {"Y–Pt": 2.76, "Y–Se": 2.9, "Y–Te": 3.08}, "neighbours": {"Y1": "3 Se at 2.90 Å and 3 Te at 3.09 Å [YSe₃Te₃ octahedron, angles 86 to 93°]", "Y2": "1 Pt at 2.76 Å, 2 Se at 2.92 Å and 3 Te (2 at 3.08 and 1 at 3.22 Å)", "Pt": "6 Y at 2.76 Å [octahedron]", "Te1": "6 Y at 3.22 Å", "Te2": "6 Y (4 at 3.08 and 2 at 3.09 Å)", "Se": "6 Y (2 at 2.90 and 4 at 2.92 Å)"}, "shortest_distances_of_other_pairs_Å": {"Y–Y": 3.82}, "lowest_mixture_of_other_formulas": [{"formula": "Y6PtTe5", "space_group": "C2/m", "share_of_atoms": 0.45, "formation_energy_eV_per_atom": -1.583, "structure_is_from": "Alexandria"}, {"formula": "Y6PtSe5", "space_group": "C2/m", "share_of_atoms": 0.3, "formation_energy_eV_per_atom": -1.968, "structure_is_from": "Alexandria"}, {"formula": "Y2TeSe", "space_group": "P6_3/mmc", "share_of_atoms": 0.25, "formation_energy_eV_per_atom": -1.85, "structure_is_by_analogy": true}], "energy_above_that_mixture_meV_per_atom": 18}, "structure": {"cell": {"a": 8.406, "c": 20.978}, "sites": [["Y", "6c", 0, 0, 0.2579], ["Y", "18h", 0.158, 0.842, 0.0728], ["Pt", "3a", 0, 0, 0], ["Te", "3b", 0, 0, 0.5], ["Te", "9d", 0.5, 0, 0.5], ["Se", "9e", 0.5, 0, 0]], "relaxed_in": "r²SCAN+rVV10", "before_relaxation": {"source": "a calculated one from the Alexandria database", "space_group": "R-3m", "cell": {"a": 8.448, "c": 21.123}, "sites": [["Y", "6c", 0, 0, 0.2594], ["Y", "18h", 0.1596, 0.8404, 0.0727], ["Pt", "3a", 0, 0, 0], ["Te", "3b", 0, 0, 0.5], ["Te", "9d", 0.5, 0, 0.5], ["Se", "9e", 0.5, 0, 0]]}}, "notes_on_the_results": {"notes": ["Through its 3 Te and 3 Se, Y1 shares edges with 12 Y, and corners with 6 Y (Y–Se/Te–Y 180°). Through its 3 Te and 2 Se, Y2 shares edges with 8 Y, and corners with 9 Y (Y–Se/Te–Y 81 to 180°). That count leaves out Pt.", "No lower state came from starting with parallel spins."], "on_the_method": {"known_error": "On compounds with a large volume per atom in our tests, it missed measured formation enthalpies by 0.06 eV per atom and volumes by 1.7% on average. Its competing phases and elements may have used any of our builds. Put on one zero, their energies agreed within 0.13 meV per atom in nine of ten, but about one magnetic run in fifty ended in another state."}}, "run_times": {"relaxation_and_ground_state": ["The learned potential PET-MAD, first guess at the structure, which DFT may not use (16 atoms): 13 s on 4 vCPUs (AMD EPYC).", "r²SCAN+rVV10 single point, 2 runs (16 atoms): 18 s (108 k-points, light settings) and 31 s (3×3×3 k-mesh, spin-polarised) on 4 vCPUs (AMD EPYC).", "r²SCAN+rVV10 single point, 3 runs (16 atoms): from 12 s (108 k-points, spin-polarised, light settings) to 21 s (8×8×8 k-mesh) on 16 vCPUs (AMD EPYC), summing to 46 s.", "r²SCAN+rVV10 relaxation (16 atoms, 108 k-points, 5 steps): 15 s on 16 vCPUs (AMD EPYC).", "r²SCAN+rVV10 single point with band energies (16 atoms, 5×5×5 k-mesh, bands at 65 k-points): 16 s on 16 vCPUs (AMD EPYC).", "r²SCAN+rVV10 single point with density of states (16 atoms, 50 k-points, 400-point k-mesh for the density of states): 13 s on 16 vCPUs (AMD EPYC).", "r²SCAN+rVV10+SOC single point with density of states (16 atoms, 50 k-points, 400-point k-mesh for the density of states): 38 s on 16 vCPUs (AMD EPYC).", "Together these used 38 vCPU-minutes."]}}